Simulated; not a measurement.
{"formula": "In4GeSb2Te", "space_group": "I-42m", "property": "surface energy and band edges", "of": {"face": "(1 1 0)", "termination": "half a plane of Sb, with In at 0.20 Å beneath it as cut"}, "method": {"name": "r²SCAN+rVV10 on a slab, with HSE06 for the band edges that are marked so", "program": "dft", "known_error": "In our tests on ten faces, ionisation energies were on average 0.4 eV off in HSE06 and 0.8 in r²SCAN, and up to 1.1 and 1.7 too low (MgO), and seven faces' affinities 0.3 and 0.4 eV off on average, and up to 0.9 and 1.2; the surface energy is untested."}, "notes": ["The band edges are the crystal's own, and leave out the face's states in the gap.", "The cut leaves half of one plane on each side, and a face that ends in a whole plane can have very different values.", "The cut breaks 6.8 In–Sb (2.82 Å) and 3.4 In–Te (2.94 Å) bonds per nm², for the two new faces together.", "The slab is bare and stoichiometric. A learned potential (PET-OMat) chose its cut and starting positions, from which r²SCAN+rVV10 relaxed it, with its middle held. A reconstruction may have been missed.", "The remaining notes are on the crystal's structure and ground state.", "Without spin–orbit coupling, a narrow gap in r²SCAN+rVV10 of a compound of Sb, Te, Hg or Tl can be too wide as well as too narrow.", "With spin–orbit coupling a gap in r²SCAN+rVV10 is usually too narrow, so it needn't be nearer the real one than the gap without."], "caution": "Some of these results are doubtful; see the notes after them.", "structure": {"cell": {"a": 6.442, "c": 12.903}, "sites": [["In", "8i", 0.2283, 0.2283, 0.1225], ["Ge", "2a", 0, 0, 0], ["Sb", "4d", 0, 0.5, 0.25], ["Te", "2b", 0, 0, 0.5]], "relaxed_in": "r²SCAN+rVV10", "starting_structure": "a calculated one from the Materials Project", "slab": {"atoms": 40, "thickness_A": 22.8, "surface_cell": {"a": 7.9, "b": 7.9, "gamma": 109.6}}}, "values": {"surface_energy_J_per_m2": 0.82, "ionisation_energy_eV": 5.14, "electron_affinity_eV": 5.0, "ionisation_energy_hse06_eV": 5.29, "electron_affinity_hse06_eV": 4.9, "filled_surface_states_above_valence_top_eV": 0.17, "tensile_surface_stress_averaged_over_directions_N_per_m": 0.3, "outer_atoms_move_out_from_slab_middle_A": {"Sb": 0.53}}, "ground_state": {"method": "r²SCAN+rVV10", "program": "dft", "energy_above_hull_meV_per_atom": 6, "magnetic_order": "none"}, "notes_on_the_results": {"notes": ["The values leave out spin–orbit coupling, which takes the crystal's gap from 0.14 to 0.00 eV, and can move both band edges. If it inverts the bands, the real face may have states that cross the gap.", "Another cut of this face, which the learned potential puts about as low or lower, wasn't calculated to the end or failed a check."]}, "run_times": {"this_property": ["The learned potential PET-OMat, first guess at the structure, which DFT may not use (8 atoms): 12 s on 4 vCPUs (Intel Xeon).", "The learned potential PET-OMat, screening and relaxations of candidate slabs, 3 runs (at most 128 atoms): from 37 s (1 face) to 11 min (13 faces) on 16 vCPUs (Intel Xeon), summing to 13 min.", "r²SCAN+rVV10 single point, 22 runs: from 19 s (16 atoms, 25 k-points, cell with vacuum) to 1.8 min (40 atoms, 49 k-points, cell with vacuum) on 16 vCPUs (AMD EPYC), summing to 18 min.", "r²SCAN+rVV10 single point, 4 runs: from 20 s (8 atoms, 128 k-points) to 48 s (16 atoms, 60 k-points) on 4 vCPUs (AMD EPYC), summing to 1.9 min.", "r²SCAN+rVV10 relaxation in a fixed cell, 8 runs (cell with vacuum): from 26 s (16 atoms, 16 k-points, 5 steps) to 3.8 min (32 atoms, 8 k-points, 20 steps) on 16 vCPUs (AMD EPYC), summing to 15 min.", "r²SCAN+rVV10 single point with band energies, 4 runs (cell with vacuum): from 59 s (24 atoms, 25 k-points, bands at 13 k-points) to 3.2 min (64 atoms, 10 k-points, bands at 14 k-points) on 16 vCPUs (AMD EPYC), summing to 8.5 min.", "r²SCAN+rVV10 single point with band energies (8 atoms, 75 k-points, bands at 1 k-point): 12 s on 4 vCPUs (AMD EPYC).", "HSE06 single point with band energies, 3 runs (8 atoms, 75 k-points): from 45 s (bands at 3 k-points) to 46 s (bands at 2 k-points) on 16 vCPUs (AMD EPYC), summing to 2.3 min.", "HSE06 single point, 3 runs (cell with vacuum): from 5.2 min (16 atoms, 9 k-points) to 38 min (32 atoms, 6 k-points) on 16 vCPUs (AMD EPYC), summing to 56 min.", "HSE06 single point (48 atoms, 6 k-points, cell with vacuum): 2.5 h on 32 vCPUs (AMD EPYC).", "Together these used 110 vCPU-hours.", "These runs were for 6 cuts of its faces together."]}}